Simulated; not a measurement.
{"material": "amorphous W₅₀Ni₂₅P₂₅", "nominal_atomic_percent": {"Ni": 25.0, "P": 25.0, "W": 50.0}, "how_its_cells_were_made": "The learned potential PET-MAD-S 1.6 cooled 6 melts of about 96 atoms (starting temperature 2500 to 2700 K) at 27 to 30 K/ps, with its pressure corrected to DFT's, to 45% of their starting temperature, and then to 300 K in a few ps. VASP, in r²SCAN at one k-point, without spin, then relaxed each glass's atoms and volume at 0 K. So fast a quench leaves more disorder than a real glass has, and the composition may really crystallise or unmix.", "cell": "Number 4 of 6. One cell's values scatter about the glass's.", "atoms_in_the_cell": {"Ni": 24, "P": 24, "W": 48}, "structure": {"method": "A learned potential's quench, relaxed in r²SCAN by VASP.", "cubic_cell_side_angstrom": 11.005, "positions_angstrom": {"Ni": [[7.38, 2.29, 7.11], [7.33, 5.86, 7.65], [2.09, 10.26, 8.62], [5.4, 7.85, 3.63], [10.7, 5.04, 5.1], [3.8, 6.8, 8.93], [5.78, 3.88, 8.18], [0.69, 8.48, 3.72], [4.7, 2.46, 10.08], [0.21, 0.23, 4.36], [0.99, 2.65, 0.14], [1.75, 10.31, 2.58], [5.39, 8.67, 5.89], [8.57, 2.11, 2.66], [7.91, 3.81, 1.2], [6.69, 10.57, 10.7], [9.69, 4.72, 2.82], [2.69, 6.77, 3.26], [5.68, 0.74, 8.71], [8.92, 4.31, 6.85], [10.43, 9.11, 5.76], [3.26, 3.21, 8.04], [3.73, 0.66, 2.15], [1.37, 7.52, 1.49]], "P": [[10.38, 2.97, 1.77], [1.5, 9.26, 6.67], [8.6, 4.9, 4.73], [6.82, 2.16, 9.86], [0.56, 6.71, 10.71], [5.57, 7.06, 7.44], [6.65, 3.46, 3.03], [0.49, 6.25, 3.41], [7.4, 8.61, 9.75], [5.48, 7.09, 1.39], [9.21, 0.38, 3.83], [3.47, 1.09, 8.56], [3.4, 8.57, 10.13], [1.25, 2.48, 8.88], [10.32, 4.88, 8.55], [2.02, 0.79, 0.72], [10.92, 9.17, 1.84], [3.9, 3.99, 5.95], [1.12, 2.34, 5.15], [8.07, 8.32, 2.4], [5.42, 10.31, 1.53], [2.41, 5.84, 7.46], [4.25, 4.61, 9.7], [8.01, 5.78, 0.36]], "W": [[9.4, 7.27, 4.34], [6.48, 10.81, 6.58], [8.83, 1.71, 0.05], [6.02, 1.74, 1.36], [5.6, 4.52, 0.75], [1.33, 4.82, 1.66], [1.24, 7.64, 8.66], [3.99, 10.9, 10.61], [0.86, 3.91, 6.95], [3.41, 3.17, 1.2], [7.77, 9.45, 4.59], [7.91, 8.54, 7.23], [9.85, 6.79, 7.04], [0.71, 0.72, 6.91], [6.4, 4.17, 5.4], [1.31, 9.56, 10.91], [9.24, 7.04, 9.59], [9.86, 6.96, 1.5], [2.21, 4.45, 4.28], [2.77, 0.53, 4.64], [3.36, 6.19, 0.52], [1.29, 6.96, 5.73], [6.21, 6.35, 9.87], [5.26, 10.61, 4.04], [9.22, 9.58, 0.11], [10.16, 4.59, 10.98], [7.26, 6.0, 2.71], [8.06, 4.14, 9.36], [1.54, 2.21, 2.83], [3.74, 10.45, 6.74], [10.56, 0.51, 1.63], [4.34, 2.58, 3.76], [4.68, 5.29, 3.2], [9.14, 0.24, 6.3], [6.99, 6.8, 5.26], [3.15, 8.86, 4.55], [4.07, 6.37, 5.57], [4.84, 1.84, 6.37], [10.37, 9.5, 8.4], [3.67, 8.73, 1.73], [9.79, 2.29, 8.13], [10.99, 0.6, 9.8], [8.26, 0.05, 8.77], [7.72, 10.72, 2.08], [1.78, 4.85, 9.67], [9.74, 2.56, 5.15], [5.4, 9.2, 8.63], [7.01, 1.51, 4.56]]}}, "density": {"method": "The volume that VASP's r²SCAN gave after the learned potential's quench.", "known_error": "Against 31 measured amorphous metals it was 3% high on average, and its root-mean-square error in a change was 9%.", "g_per_cm3": 13.7}, "resistivity": {"method": "Calculated by the Kubo–Greenwood formula, in r²SCAN without spin, by our plane-wave PAW DFT code, at 500 eV on a shifted 3×3×3 mesh. The formula's delta function is broadened to a half-width of 0.1 eV at 1/e of its height. The conductivity is averaged over the axes. The structure is VASP's relaxed one, with no thermal motion, so the temperature enters only by the Fermi function. Spin–orbit coupling, localisation beyond the cell, and a real sample's impurities, voids and surfaces are left out.", "known_error": "It narrowly missed our bar on 93 measured amorphous metals with under 40% of Mn, Fe and Co. It was about 10% low on average, and the root-mean-square error of the logarithm was 26% (32% among films), against 53% for one constant. By a split made afterwards, the 71 that are based on transition metals give 21% against 28%, with 83% of clearly different pairs in the right order, where our bar is 85%. All ten that measure over 300 µΩ cm came out at 0.4 to 0.7 of that. Only one of the 93 held nitrogen, and none was a boride or phosphide of an early transition metal.", "cautions": ["Some of these results are doubtful; see the notes after them."], "at_300_k_microohm_cm": 185.0, "at_other_broadenings_microohm_cm": {"0.05 eV": 191.0, "0.2 eV": 177.0, "0.4 eV": 171.0}, "notes_on_the_results": {"cautions": ["In this cell, the program found no broadening at which the conductivity is level at 300 K.", "Among the checked alloys that were calculated at 100 to 200 µΩ cm, one constant did as well as this method (22%), so a small difference from another such alloy may not be real."]}}, "density_of_states": {"method": "Our sums over the same levels, in r²SCAN without spin, by our plane-wave PAW DFT code, each broadened by exp(−x²/s²) with s = 0.15 eV, and counting both spins.", "known_error": "It wasn't checked against measurements. A measured Sommerfeld coefficient is larger than the bare one, by the electrons' coupling to vibrations and spins.", "at_the_fermi_level_per_ev_and_atom": 0.58}, "run_times": ["r²SCAN ground state and Kubo–Greenwood sums in our DFT code (96 atoms): 189 s on 16 vCPUs (AMD EPYC)."]}